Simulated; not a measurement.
{"formula": "C10H4ClNO2S2", "space_group": "Pnma", "property": "spin–orbit splittings at the band edges", "method": {"name": "r²SCAN with spin–orbit coupling", "program": "dft", "known_error": "In our tests on 11 semiconductors with no atom heavier than tellurium, r²SCAN's split-off energies were typically 5% under the measured ones (in Carrier and Wei, arXiv:cond-mat/0403409), while its gaps are usually too narrow, and its spin splittings have had only one test against measurement (Sakano et al., arXiv:1205.3005)."}, "notes": ["The bands, and so the gap, were made self-consistent with spin–orbit coupling, with no atom moved.", "The crystal has an inversion, which with time reversal keeps every level twofold, so no band's spins are split.", "Coordinates of k are in the reciprocal axes of the conventional cell."], "caution": "The crystal's structure or ground state is in some doubt; see the notes after the results.", "values": {"r²SCAN_gap_without_the_coupling_eV": 1.16, "r²SCAN_gap_with_the_coupling_eV": 1.16, "valence_top_at": "Γ", "conduction_bottom_at": "near k = (0, 0.46, 0.5)", "valence_spin_splitting_meV": 0, "valence_spin_splitting_coefficient_α_eV_Å": 0, "conduction_spin_splitting_meV": 0, "conduction_spin_splitting_coefficient_α_eV_Å": 0}, "structure": {"cell": {"a": 19.712, "b": 5.749, "c": 8.286}, "sites": [["C", "4c", 0.0074, 0.25, 0.0596], ["C", "4c", 0.0111, 0.25, 0.3962], ["C", "4c", 0.0692, 0.25, 0.1405], ["C", "4c", 0.0708, 0.25, 0.3083], ["C", "4c", 0.3174, 0.25, 0.1714], ["C", "4c", 0.3202, 0.25, 0.3488], ["C", "4c", 0.3819, 0.25, 0.4358], ["C", "4c", 0.3865, 0.25, 0.0851], ["C", "4c", 0.4469, 0.25, 0.3532], ["C", "4c", 0.4487, 0.25, 0.1832], ["H", "4c", 0.0059, 0.25, 0.9289], ["H", "4c", 0.012, 0.25, 0.527], ["H", "4c", 0.1158, 0.25, 0.0711], ["H", "4c", 0.1186, 0.25, 0.3724], ["O", "4c", 0.2644, 0.25, 0.0966], ["O", "4c", 0.3869, 0.25, 0.9383], ["N", "4c", 0.3772, 0.25, 0.5953], ["S", "4c", 0.2491, 0.25, 0.4589], ["S", "4c", 0.3028, 0.25, 0.6713], ["Cl", "4c", 0.148, 0.25, 0.7265]], "relaxed_in": "r²SCAN+rVV10", "starting_structure": "a measured one from the Crystallography Open Database"}, "ground_state": {"method": "r²SCAN+rVV10", "program": "dft", "energy_above_hull_meV_per_atom": 330, "magnetic_order": "none"}, "notes_on_the_results": {"notes": ["Without the coupling, neither edge is a threefold level that lies clear of the other bands, so no split-off energy is given.", "The remaining notes are on the crystal's structure and ground state.", "In our tests on crystals of molecules, so narrow a gap in r²SCAN+rVV10 was typically 25 to 40% narrower than HSE06's, which may itself be too narrow."]}, "run_times": {"this_property": ["r²SCAN single point, 2 runs (80 atoms): 14 s (12 k-points) and 22 s (48 k-points) on 16 vCPUs (Intel Xeon).", "r²SCAN single point with band energies, 3 runs (80 atoms, 12 k-points): from 16 s (bands at 8 k-points) to 26 s (bands at 22 k-points) on 16 vCPUs (Intel Xeon), summing to 58 s.", "r²SCAN+SOC single point with band energies (80 atoms, 12 k-points, with a search for the band edges over many further k-points): 1.8 min on 16 vCPUs (Intel Xeon).", "Together these used 54 vCPU-minutes."]}}